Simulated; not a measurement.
{"formula": "WCo3", "space_group": "P6_3/mmc", "property": "dilute substitutional solute", "of": {"solute": "Hf"}, "method": {"name": "r²SCAN supercell, relaxed in a fixed cell and corrected for its strain", "program": "dft", "known_error": "In pure non-magnetic metals, plain r²SCAN missed 22 measured heats of solution by 0.13 eV on average and up to 0.5, 32 changes of volume by 0.6 Å³ and up to 3.8, with transition metals' the worst, and 18 bindings with a vacancy by 0.07 eV and up to 0.2, and all three heats at saturation were 0.3 to 0.7 eV too high; no compound was checked; no magnet was checked in this functional."}, "notes": ["One atom of Hf took the place of one of W or Co in an antiferromagnetic supercell of 64 atoms that repeats every 9.7 Å, and the atoms were relaxed in the fixed cell. Each of three unlike sites was calculated.", "The values leave out spin–orbit coupling.", "The remaining notes are on the crystal's structure and ground state.", "r²SCAN puts the magnetic metals Cr, Fe and Co too low in energy beside many of their compounds, so one that has been made can seem unstable, most of all where that element is among its competing phases.", "A non-collinear magnetic order, of which none was calculated, may be lower.", "r²SCAN can give a metal moments that are too large, or that the real one lacks, and can choose the wrong order."], "caution": "The crystal's structure or ground state is in some doubt; see the notes after the results.", "values": {"replaces": "W", "heat_of_solution_from_its_element_eV": -0.63, "chemical_potential_of_the_replaced_atom_for_that_heat_from_its_element_eV": 0.0, "heat_of_solution_at_saturation_eV": 0.39, "change_of_volume_Å3_per_solute_atom": 4.6}, "structure": {"cell": {"a": 5.071, "c": 4.131}, "sites": [["W", "2c", "1/3", "2/3", 0.25], ["Co", "6h", 0.8373, 0.6746, 0.25]], "relaxed_in": "r²SCAN", "starting_structure": "a measured one from the Crystallography Open Database"}, "ground_state": {"method": "r²SCAN", "program": "dft", "energy_above_hull_meV_per_atom": 88, "magnetic_order": "antiferromagnetic"}, "notes_on_the_results": {"notes": ["Its heat of solution on W is −0.63 eV, counted from hcp Hf (space group P6_3/mmc), so dissolving it gives off heat. By these energies the host lies above a mixture of other phases, and so can't grow in equilibrium. The conditions that those would set stand in for its growth, with a chemical potential, counted from the element at 0 K, of 0.00 eV for W. The heat would be 1.40 eV on Co and 1.40 eV on Co. At saturation the heat on W is 0.39 eV, with chemical potentials, counted from the elements at 0 K, of −1.02 eV for Hf and 0.00 eV for W, in equilibrium with elemental Co, elemental W and solid Hf₆Co₂₃ from the Materials Project. The higher the heat at saturation, the less dissolves. The host lies 88 meV per atom above its competing phases of other formulas, and is taken as level with them for the chemical potentials, which is a convention: setting them by the host and some of those phases could move a heat by many times that much.", "With the Hf on W, relaxing moves the nearest atoms: 12 Co by 0.05 Å outwards. The Hf stays on the site, and as nearest neighbours has 12 Co at 2.57 to 2.61 Å. By the cell's stress and the host's bulk modulus, each atom of Hf would swell the crystal by 4.6 Å³, or 40% of a mean atom's volume. For the fixed cell's strain, 0.01 eV has been taken off its energy there. The Hf itself has next to no moment. The cell has a net moment of 0.43 μB.", "On Co the Hf would change the volume by +11.3 Å³, and has 8 Co at 2.47 to 2.72 Å and 4 W at 2.72 to 2.82 Å. On Co it would change the volume by +11.3 Å³, and has 8 Co at 2.47 to 2.71 Å and 4 W at 2.69 to 2.81 Å.", "No site between the atoms was calculated. Each cell was relaxed again after the Hf had been pushed 0.3 Å off its place, so that no symmetry could hold it. That gained no more than 0.02 eV. A lower form may still have been missed. Zero-point motion and the entropy of vibrations are left out.", "The remaining notes are on the crystal's structure and ground state.", "In its magnetic order, a distortion strains the crystal by up to 0.6% and shifts atoms by up to 0.01 Å, which is averaged out in the structure that is given."]}, "run_times": {"this_property": ["Choice of a supercell: 3 s on 16 vCPUs (AMD EPYC).", "r²SCAN single point, 3 runs (16 atoms, 864 k-points, spin-polarised): 26 to 31 s each on 16 vCPUs (AMD EPYC), summing to 86 s.", "r²SCAN single point, 3 runs (64 atoms, 6×6×6 k-mesh, spin-polarised): 5.6 to 7.3 min each on 32 vCPUs (AMD EPYC), summing to 20 min.", "r²SCAN relaxation in a fixed cell, 9 runs (64 atoms, 3×3×3 k-mesh, spin-polarised): from 3.3 min (5 steps) to 7.2 min (6 steps) on 16 vCPUs (AMD EPYC), summing to 42 min.", "Together these used 22 vCPU-hours.", "Its runs, timed or not, include those on the perfect crystal, but not any shared ones behind its elements' energies and its competing phases."]}}